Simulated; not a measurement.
{"formula": "Ca2FeTaO6", "space_group": "P2_1/c", "property": "relaxed structure and formation energy", "method": {"name": "r²SCAN+U (U = 2.5 eV on Fe)", "program": "dft", "known_error": "On oxides and halides with a U in our tests, it missed measured formation enthalpies by 0.03 eV per atom and volumes by 1% on average. Its competing phases and elements may have used any of our builds. Put on one zero, their energies agreed within 0.13 meV per atom in nine of ten, but about one magnetic run in fifty ended in another state."}, "notes": ["A learned potential took the relaxation's first steps, and DFT finished it. No distortion of lower symmetry was looked for, except any that an order of spins or orbitals brings, so the crystal may be unstable against one.", "The values with spin–orbit coupling rest on a further run, with no atom moved and the spins started along c. All the others leave it out.", "The hull is built from a list of measured and predicted phases of these elements, in the same method. Most of those were relaxed by a learned potential and then loosely by DFT, which in a few left the potential's cell as it was.", "The energies of the metals with a U, and of O₂, F₂ and Cl₂, each have a shift that is fitted to measured formation enthalpies.", "A label such as O1 counts that element's sites, in the structure's order.", "The formation energy is relative to fcc Ca, Fe's fitted energy, bcc Ta and O₂'s fitted energy.", "Its gap is called direct or indirect in the zone of the magnetic cell, which is twice as large as the crystal's primitive cell and folds its bands.", "In our tests on oxides, the gap in r²SCAN with a U missed measured ones by 0.5 eV on average, and was about as often too wide as too narrow.", "r²SCAN+U can choose the wrong magnetic order, or give one to a crystal that really has none."], "caution": "Some of these results are doubtful; see the notes after them.", "structure": {"cell": {"a": 5.428, "b": 5.566, "c": 9.441, "beta": 124.91}, "sites": [["Ca", "4e", 0.2371, 0.0486, 0.7486], ["Fe", "2a", 0, 0, 0], ["Ta", "2d", 0.5, 0, 0.5], ["O", "4e", 0.1612, 0.2026, 0.4546], ["O", "4e", 0.2511, 0.7089, 0.4518], ["O", "4e", 0.3417, 0.0272, 0.2523]], "relaxed_in": "r²SCAN+U (U = 2.5 eV on Fe)", "before_relaxation": {"source": "a guess, made by putting other elements into another crystal's structure, and relaxing or resizing it with learned potentials", "space_group": "P2_1/c", "cell": {"a": 5.383, "b": 5.484, "c": 9.335, "beta": 124.95}, "sites": [["Ca", "4e", 0.2393, 0.0449, 0.749], ["Fe", "2a", 0, 0, 0], ["Ta", "2d", 0.5, 0, 0.5], ["O", "4e", 0.1637, 0.2097, 0.4581], ["O", "4e", 0.2487, 0.7075, 0.4573], ["O", "4e", 0.329, 0.0218, 0.2478]]}}, "values": {"formation_energy_eV_per_atom": -3.021, "energy_above_hull_meV_per_atom": 0, "band_gap_eV": 2.71, "gap_is_direct": false, "least_direct_gap_eV": 2.74, "density_g_per_cm3": 5.86, "volume_Å3_per_atom": 11.7, "magnetic_order": "antiferromagnetic", "kind_of_order_is_decided_in_this_method": true, "net_moment_μB_per_formula_unit": 0.0, "formation_energy_with_spin_orbit_eV_per_atom": -3.02, "band_gap_with_spin_orbit_eV": 2.69, "dimensions_of_bonding": 3, "is_polar": false, "nearest_neighbours_Å": {"Ta–O": 1.98, "Fe–O": 2.02, "Ca–O": 2.33}, "neighbours": {"Ca": "8 O at 2.33 to 2.74 Å [2 more O at 3.17 to 3.25 Å]", "Fe": "6 O (2 at 2.02 and 4 at 2.03 Å) [FeO₆ octahedron]", "Ta": "6 O (4 at 1.98 and 2 at 1.99 Å) [TaO₆ octahedron]", "O1": "1 Ta at 1.98 Å, 1 Fe at 2.03 Å (Ta–O–Fe 151°) and 3 Ca (1 at 2.36, 1 at 2.60 and 1 at 2.70 Å)", "O2": "1 Ta at 1.99 Å, 1 Fe at 2.03 Å (Ta–O–Fe 150°) and 3 Ca (1 at 2.36, 1 at 2.59 and 1 at 2.74 Å)", "O3": "1 Ta at 1.98 Å, 1 Fe at 2.02 Å (Ta–O–Fe 151°) and 2 Ca at 2.33 and 2.42 Å"}, "shortest_distances_of_other_pairs_Å": {"Ca–Fe": 3.17, "Ca–Ta": 3.18, "Ca–Ca": 3.8, "Fe–Ta": 3.87}, "lowest_mixture_of_other_formulas": [{"formula": "Ca4Ta2O9", "space_group": "P2_1/c", "share_of_atoms": 0.75, "formation_energy_eV_per_atom": -3.431, "structure_is_from": "the Materials Project"}, {"formula": "Fe2O3", "space_group": "R-3c", "share_of_atoms": 0.25, "formation_energy_eV_per_atom": -1.703, "structure_is_from": "the Materials Project"}], "energy_above_that_mixture_meV_per_atom": -22}, "notes_on_the_results": {"notes": ["Through its 8 O, Ca shares faces with 1 Fe and 1 Ta, edges with 4 Ca, 2 Fe and 2 Ta, and corners with 6 Ca, 1 Fe and 1 Ta. Through its 6 O, Fe shares faces with 2 Ca, edges with 4 Ca, and corners with 2 Ca and 6 Ta. Through its 6 O, Ta shares faces with 2 Ca, edges with 4 Ca, and corners with 2 Ca and 6 Fe.", "Learned potentials relaxed some other structures of this formula and put them higher, and DFT didn't calculate them, so one may still be lower. The nearest is in space group P2_1/m, and is estimated to lie about 40 meV per atom higher.", "The relaxed crystal is itself among the listed phases, one built by analogy with a form of Sr₂FeTaO₆.", "Occupations of the d shells' natural orbitals, out of 1 for each spin, with U = 2.5 eV on Fe: Fe, majority 1.00 × 3, 0.99 × 2 and minority 0.25 × 2, 0.10, 0.09 × 2."]}, "run_times": {"relaxation_and_ground_state": ["The learned potential PET-OMat, first guess at the structure, which DFT may not use (20 atoms): 15 s on 4 vCPUs (AMD EPYC).", "r²SCAN+U single point, 7 runs (20 atoms): from 15 s (36 k-points, light settings) to 24 s (36 k-points, spin-polarised) on 4 vCPUs (AMD EPYC), summing to 2.2 min.", "r²SCAN+U single point, 10 runs (spin-polarised): from 7 s (20 atoms, 36 k-points, light settings) to 52 s (40 atoms, 96 k-points) on 16 vCPUs (AMD EPYC), summing to 3.3 min.", "r²SCAN+U relaxation (20 atoms, 36 k-points, spin-polarised, 5 steps): 11 s on 16 vCPUs (AMD EPYC).", "r²SCAN+U single point with band energies, 3 runs (40 atoms, spin-polarised): from 23 s (18 k-points, bands at 13 k-points) to 1.8 min (96 k-points, bands at 72 k-points) on 16 vCPUs (AMD EPYC), summing to 3.3 min.", "r²SCAN+U+SOC single point with band energies (40 atoms, 18 k-points, bands at 13 k-points): 4.2 min on 16 vCPUs (AMD EPYC).", "Together these used 3.1 vCPU-hours."]}}